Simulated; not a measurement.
{"formula": "LaCu4P3", "space_group": "P4/nmm", "property": "relaxed structure and formation energy", "method": {"name": "r²SCAN", "program": "dft", "known_error": "On compounds other than oxides and halides in our tests, it missed measured formation enthalpies by 0.06 eV per atom and volumes by 1.6% on average. Its competing phases and elements may have used any of our builds. Put on one zero, their energies agreed within 0.13 meV per atom in nine of ten, but about one magnetic run in fifty ended in another state."}, "notes": ["A learned potential took the relaxation's first steps, and DFT finished it. No distortion of lower symmetry was looked for, except any that an order of spins or orbitals brings, so the crystal may be unstable against one.", "The hull is built from a list of measured and predicted phases of these elements, in the same method. Most of those were relaxed by a learned potential and then loosely by DFT, which in a few left the potential's cell as it was.", "In our tests the cohesive energies of 22 transition metals missed by 0.4 eV per atom on average, and a compound carries its elements' errors in proportion.", "The states at the Fermi level are averaged over about 0.1 eV.", "A label such as P1 counts that element's sites, in the structure's order.", "The formation energy is relative to double hcp La, fcc Cu and black P (measured enthalpies usually start from red P or else from white P, which lies higher).", "Our list of phases has no other structure of this formula, so none was compared."], "values": {"formation_energy_eV_per_atom": -0.563, "energy_above_hull_meV_per_atom": 11, "cohesive_energy_eV_per_atom": 4.27, "band_gap_eV": 0.0, "states_at_fermi_level_per_eV_per_atom": 0.14, "unenhanced_sommerfeld_coefficient_mJ_per_K2_per_mol_of_atoms": 0.34, "density_g_per_cm3": 6.56, "volume_Å3_per_atom": 15.37, "magnetic_order": "none", "dimensions_of_bonding": 3, "is_polar": false, "nearest_neighbours_Å": {"P–P": 2.28, "Cu–P": 2.38, "La–P": 3.05}, "neighbours": {"La": "9 P (4 at 3.05, 4 at 3.19 and 1 at 3.26 Å) and 8 Cu (4 at 3.15 and 4 at 3.18 Å)", "Cu": "4 P (1 at 2.38, 2 at 2.41 and 1 at 2.47 Å), 3 Cu (1 at 2.55 and 2 at 2.64 Å) and 2 La at 3.15 and 3.18 Å [CuP₄ tetrahedron, angles 99 to 117°; 2 more Cu at 3.16 Å]", "P1": "8 Cu (4 at 2.38 and 4 at 2.47 Å) and 1 La at 3.26 Å", "P2": "1 P at 2.28 Å, 4 Cu at 2.41 Å and 4 La (2 at 3.05 and 2 at 3.19 Å)"}, "lowest_mixture_of_other_formulas": [{"formula": "La5Cu19P12", "space_group": "Cm", "share_of_atoms": 0.865, "formation_energy_eV_per_atom": -0.617, "structure_is_by_analogy": true}, {"formula": "CuP2", "space_group": "P2_1/c", "share_of_atoms": 0.115, "formation_energy_eV_per_atom": -0.169, "structure_is_from": "the Materials Project"}, {"formula": "LaCuP2", "space_group": "Pnma", "share_of_atoms": 0.019, "formation_energy_eV_per_atom": -1.028, "structure_is_by_analogy": true}], "energy_above_that_mixture_meV_per_atom": 11}, "measured": ["Measured at 90 K: a = 5.788 Å and c = 7.353 Å (Wang et al., Inorganic Chemistry, 2014; COD 4341413). The relaxed volume is 0.2% smaller. In the measured cell, the relaxed fractional coordinates put every atom within 0.05 Å of its measured place.", "Measured: volume 15.40 Å³/atom (90 K, diffraction)."], "structure": {"origin_choice": 2, "cell": {"a": 5.799, "c": 7.311}, "sites": [["La", "2c", 0.25, 0.25, 0.025], ["Cu", "8j", 0.0228, 0.0228, 0.6725], ["P", "2c", 0.25, 0.25, 0.4703], ["P", "4f", 0.75, 0.25, 0.1562]], "relaxed_in": "r²SCAN", "before_relaxation": {"source": "a measured one from the Crystallography Open Database", "space_group": "P4/nmm", "origin_choice": 2, "cell": {"a": 5.788, "c": 7.353}, "sites": [["La", "2c", 0.25, 0.25, 0.0201], ["Cu", "8j", 0.0173, 0.0173, 0.6726], ["P", "2c", 0.25, 0.25, 0.4756], ["P", "4f", 0.75, 0.25, 0.1534]]}}, "notes_on_the_results": {"notes": ["Through its 9 P, La shares faces with 4 La and 4 Cu, edges with 4 La and 4 Cu, and corners with 20 Cu. Through its 4 P, Cu shares a face with 1 La, edges with 1 La and 5 Cu, and corners with 5 La and 10 Cu (Cu–P–Cu 103 to 167°).", "The relaxed crystal is itself among the listed phases, one from the Materials Project, and the Materials Project or the COD lists a sample in its space group.", "No lower state came from starting with parallel spins.", "Its electrons could fill whole bands, but these overlap the next by at least 0.90 eV."]}, "run_times": {"relaxation_and_ground_state": ["r²SCAN single point, 5 runs (16 atoms): from 13 s (150 k-points, light settings) to 31 s (360 k-points) on 4 vCPUs (AMD EPYC), summing to 1.7 min.", "r²SCAN relaxation (16 atoms, 150 k-points, 5 steps): 8 s on 16 vCPUs (AMD EPYC).", "r²SCAN single point with band energies (16 atoms, 192 k-points, bands at 100 k-points): 12 s on 16 vCPUs (AMD EPYC).", "Together these used 12 vCPU-minutes."]}}